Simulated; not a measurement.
{"formula": "Hg2ZnS3", "space_group": "P3m1", "property": "piezoelectric response", "method": {"name": "r²SCAN, from the Berry phases and stresses of strained cells, the Born charges and the vibrations at Γ, at 0 K", "program": "dft", "known_error": "In our tests of r²SCAN on three crystals like wurtzite, d₃₃ was 2 to 20% from the measured one, and a soft crystal's coefficients, or those whose electrons' and atoms' parts largely cancel, can be much further off."}, "notes": ["The coefficients are the independent ones of one domain, in Voigt's notation, with x along a and y in the plane of a and b. e is for a held strain, and d for a free crystal. Both change sign in the inverted crystal.", "The values leave out spin–orbit coupling."], "caution": "Some of these results are doubtful; see the notes after them.", "values": {"largest_longitudinal_e_C_per_m2": 0.56, "largest_longitudinal_d_pC_per_N": 10.8, "largest_shear_d_pC_per_N": 18.6, "size_of_hydrostatic_d_pC_per_N": 1.6, "largest_longitudinal_g_mV_m_per_N": 66.2, "largest_thickness_coupling_k2_percent": 2.1, "largest_shear_thickness_coupling_k2_percent": 5.4, "largest_clamped_film_e31f_C_per_m2": 0.55, "largest_harvesting_figure_GPa": 1.9, "e_C_per_m2": {"e15": -0.29, "e22": -0.39, "e31": -0.27, "e33": 0.5}, "d_pC_per_N": {"d15": -10.9, "d22": -7.6, "d31": -5.1, "d33": 8.7}, "elastic_constants_GPa": {"C11": 87.0, "C12": 46.6, "C13": 47.8, "C33": 114, "C44": 16.2, "C14": -7.5}}, "structure": {"cell": {"a": 4.041, "c": 10.07}, "sites": [["Hg", "1a", 0, 0, 0], ["Hg", "1b", "1/3", "2/3", 0.3522], ["Zn", "1c", "2/3", "1/3", 0.67], ["S", "1a", 0, 0, 0.2503], ["S", "1b", "1/3", "2/3", 0.6041], ["S", "1c", "2/3", "1/3", 0.9]], "relaxed_in": "r²SCAN", "starting_structure": "a calculated one from the Alexandria database"}, "ground_state": {"method": "r²SCAN", "program": "dft", "energy_above_hull_meV_per_atom": 55, "magnetic_order": "none"}, "notes_on_the_results": {"notes": ["The longitudinal e is largest in size along (x, y, z) = (0.00, 0.94, 0.34), at −0.56 C/m². Of that, +1.03 comes from the electrons with the atoms held, and −1.59 from the atoms' shifts, to which the vibration at 182 cm⁻¹ (83% S, by kinetic energy) gives −1.11.", "A plate's most nearly longitudinal thickness vibration has a coupling k² of up to 2.1%, with the plate's normal along (x, y, z) = (0.00, 0.94, 0.33). Along it, the static permittivity with the cell held is 17.4, and the stiffness against stretching is 94 GPa. A shear thickness vibration's k² is up to 5.4%, with the normal along a. Its motion is along (x, y, z) = (0.00, 0.79, −0.61), with an e of 0.48 C/m² in size and a stiffness at zero field of 26.0 GPa. The static permittivity along that normal is 17.8.", "In a film that its substrate holds in the plane, the transverse coefficient e₃₁,f, which is the charge on its faces for a stretch in the plane, is up to 0.55 C/m² in size, with the film's normal along (x, y, z) = (0.00, 0.95, 0.32). With that normal, e₃₁,f is +0.55 C/m² for a stretch along (x, y, z) = (0.00, −0.32, 0.95), against +0.52 for one across that. Of the +0.55, −1.06 comes from the electrons with the atoms held, and +1.61 from the atoms' shifts, to which the vibration at 182 cm⁻¹ (83% S, by kinetic energy) gives +0.98. The harvesting figure e₃₁,f²/ε is up to 1.9 GPa, with the normal along (x, y, z) = (0.00, 0.95, 0.32), where the film's relative permittivity is 17.8.", "In size, the largest longitudinal d is 10.8 pC/N, along (x, y, z) = (0.00, 0.94, 0.34). The largest voltage coefficient g of a plate with electrodes on its faces, which is d over the free crystal's permittivity, both along its normal, is 66.2 mV m/N, along (x, y, z) = (0.00, 0.93, 0.37). The largest shear coefficient of any cut is 18.6 pC/N in size, with the field along a, and the shear in a plane that contains the field. The hydrostatic coefficient, which is the polarisation that an equal pressure on all sides gives, is 1.6 pC/N in size. For a field along the polar axis, in whichever sense gives the larger result, the least of the three principal strain coefficients is −5.1 pC/N.", "The lowest vibration at Γ, at 20 cm⁻¹, is too near zero to tell whether the crystal would distort.", "The remaining notes are on the crystal's structure and ground state.", "In r²SCAN, a gap as narrow as this crystal's is often half the real one, or less."]}, "run_times": {"this_property": ["r²SCAN DFPT Γ-point phonons, permittivity and Born charges with their ground state (6 atoms, 243 k-points, further k-points of its own for the field's response): 54 s on 16 vCPUs (AMD EPYC).", "r²SCAN single point with Berry-phase polarisation, 5 runs (6 atoms, 605 k-points): 13 to 41 s each on 4 vCPUs (AMD EPYC), summing to 2.8 min.", "Together these used 26 vCPU-minutes."]}}